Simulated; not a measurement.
{"formula": "Tl2PbTe2", "space_group": "R-3m", "property": "relaxed structure and formation energy", "method": {"name": "r²SCAN+rVV10", "program": "dft", "known_error": "On compounds with a large volume per atom in our tests, it missed measured formation enthalpies by 0.06 eV per atom and volumes by 1.7% on average. Its competing phases and elements may have used any of our builds. Put on one zero, their energies agreed within 0.13 meV per atom in nine of ten, but about one magnetic run in fifty ended in another state."}, "notes": ["DFT took every step of the relaxation. No distortion of lower symmetry was looked for, except any that an order of spins or orbitals brings, so the crystal may be unstable against one.", "The values with spin–orbit coupling rest on a further run, with no atom moved. All the others leave it out. In our tests on four compounds of Pb, formation energies lay 0.12 eV per atom below measured enthalpies on average without the coupling, and 0.03 below with it.", "The hull is built from a list of measured and predicted phases of these elements, in the same method. Most of those were relaxed by a learned potential and then loosely by DFT, which in a few left the potential's cell as it was.", "Without spin–orbit coupling, which lowers free atoms of Tl, Pb, Bi and Po, the cohesive energy is too high.", "The formation energy is relative to hcp Tl, fcc Pb and trigonal Te.", "Its two gaps alone don't show whether spin–orbit coupling has inverted the bands.", "Without spin–orbit coupling, the gap in r²SCAN+rVV10 of a compound of Pb, Bi or Po can be far wider than the real one, as it is in PbTe and Bi₂Te₃.", "With spin–orbit coupling a gap in r²SCAN+rVV10 is usually too narrow, unless the bands are inverted, so it needn't be nearer the real one than the gap without."], "caution": "Some of these results are doubtful; see the notes after them.", "values": {"formation_energy_eV_per_atom": -0.39, "energy_above_hull_meV_per_atom": 24, "cohesive_energy_eV_per_atom": 2.95, "band_gap_eV": 0.63, "gap_is_direct": false, "least_direct_gap_eV": 0.9, "density_g_per_cm3": 8.41, "volume_Å3_per_atom": 34.39, "magnetic_order": "none", "formation_energy_with_spin_orbit_eV_per_atom": -0.321, "band_gap_with_spin_orbit_eV": 0.16, "least_direct_gap_with_spin_orbit_eV": 0.16, "dimensions_of_bonding": 3, "is_polar": false, "nearest_neighbours_Å": {"Tl–Te": 3.2, "Pb–Te": 3.25}, "neighbours": {"Tl": "3 Te at 3.20 Å and 3 Tl at 3.37 Å", "Pb": "6 Te at 3.25 Å [PbTe₆ octahedron]", "Te": "3 Tl at 3.20 Å and 3 Pb at 3.25 Å"}, "lowest_mixture_of_other_formulas": [{"formula": "Tl4PbTe3", "space_group": "I4/mcm", "share_of_atoms": 0.8, "formation_energy_eV_per_atom": -0.394, "structure_is_from": "the Materials Project"}, {"formula": "PbTe", "space_group": "Fm-3m", "share_of_atoms": 0.2, "formation_energy_eV_per_atom": -0.489, "structure_is_from": "the Materials Project"}], "energy_above_that_mixture_meV_per_atom": 24}, "structure": {"cell": {"a": 4.679, "c": 27.204}, "sites": [["Tl", "6c", 0, 0, 0.2038], ["Pb", "3a", 0, 0, 0], ["Te", "6c", 0, 0, 0.4]], "relaxed_in": "r²SCAN+rVV10", "before_relaxation": {"source": "a calculated one from the Alexandria database", "space_group": "C2/m", "cell": {"a": 8.102, "b": 4.708, "c": 10.069, "beta": 95.86}, "sites": [["Tl", "4i", 0.2886, 0, 0.6378], ["Pb", "2a", 0, 0, 0], ["Te", "4i", 0.3573, 0, 0.1849]]}}, "notes_on_the_results": {"notes": ["With a gap as narrow as this crystal's, r²SCAN+rVV10 can put the wrong valley lowest, as it does in Ge.", "The crystal's relaxation began in space group C2/m with 5 atoms in the primitive cell, and ended within 0.03 Å of the higher symmetry of space group R-3m.", "Through its 3 Te, Tl shares edges with 3 Pb, and corners with 6 Tl (Tl–Te–Tl 94°) and 3 Pb. Through its 6 Te, Pb shares edges with 6 Tl and 6 Pb, and corners with 6 Tl.", "Started from a learned potential's guess instead, DFT relaxes the crystal into another form, which isn't clearly lower.", "Another structure of this formula, one from Alexandria in space group C2/m, lies 28 meV per atom above the crystal.", "No moments survive from a start with parallel spins.", "The band gap is indirect, from the zone-boundary point k = (0, 0, 1.5) to the zone-boundary point k = (0.5, 0, 0.5). The least direct gap lies at the zone-boundary point k = (0, 0, 1.5). Here k is in the reciprocal axes of the conventional cell."]}, "run_times": {"relaxation_and_ground_state": ["The learned potential PET-MAD, first guess at the structure, which DFT may not use (5 atoms): 13 s on 4 vCPUs (AMD EPYC).", "r²SCAN+rVV10 single point, 5 runs (5 atoms): from 4 s (64 k-points, light settings) to 10 s (50 k-points, spin-polarised) on 4 vCPUs, summing to 29 s.", "r²SCAN+rVV10 relaxation, 6 runs (5 atoms): from 5 s (120 k-points, 2 steps) to 23 s (216 k-points, 5 steps) on 4 vCPUs, summing to 74 s.", "r²SCAN+rVV10 relaxation (5 atoms, 240 k-points, 6 steps): 17 s on 16 vCPUs (AMD EPYC).", "r²SCAN+rVV10 single point with band energies, 3 runs (5 atoms, 147 k-points): from 6 s (bands at 15 k-points) to 9 s (bands at 219 k-points) on 4 vCPUs (Intel Xeon 6975P-C), summing to 23 s.", "r²SCAN+rVV10+SOC single point with band energies (5 atoms, 72 k-points, bands at 9 k-points): 9 s on 4 vCPUs (Intel Xeon 6975P-C).", "r²SCAN+rVV10+SOC single point with band energies (5 atoms, 72 k-points, with a search for the band edges over many further k-points): 5 s on 16 vCPUs (AMD EPYC).", "Together these used 16 vCPU-minutes."]}}